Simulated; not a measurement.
{"formula": "MgPt5P", "space_group": "P4/mmm", "property": "phonon-limited electrical resistivity", "method": {"name": "Harmonic phonons and their coupling to the electrons by linear response in PBEsol, with spin–orbit coupling, and then the Boltzmann equation, whose result our own script scales to the converged plasma energy", "program": "dft", "known_error": "In our tests on 16 heavy metals it gave 0.6 to 1.3 times the measured resistivities, and typically 0.85 times."}, "notes": ["The mesh of phonons stands for a supercell 12 Å wide. The electrons' smearing of 0.4 eV, with which the phonons were calculated, can hide a weak charge-density wave. For the sums over the Fermi surface, the phonons and their coupling were interpolated onto a much denser mesh.", "The resistivity that is given without an axis is the inverse of the conductivity's mean over directions, the mean free path is a mean too, and the plasma energy a root mean square.", "The mean free path isn't scaled to the converged plasma energy, and its convergence with the mesh for the Fermi surface wasn't checked. With an eighth of the points on the mesh for the Fermi surface, the resistivity comes out within 1%, and the wire's differs by under 1%. The full mesh's density of states is within 3% of the converged one. The phonons' own mesh wasn't refined. At q = (0.5, 0, 0), q = (0.5, 0, 0.5), q = (0.5, 0.5, 0) and q = (0.5, 0.5, 0.5) in the reciprocal axes of the cell that is given, where a distortion would double the primitive cell, the phonons are merely interpolated, so an instability there could be missed.", "In our tests on 19 superconductors, which were without spin–orbit coupling, λ in PBEsol missed the value inferred from experiment by a factor of 1.4 on average.", "It's in PBEsol since we don't run r²SCAN's linear response with spin–orbit coupling."], "caution": "Some of these results are doubtful; see the notes after them.", "values": {"resistivity_300K_microohm_cm": 20, "resistivity_by_axis_300K_microohm_cm": {"a": 19, "c": 22}, "resistivity_rise_300K_percent_per_K": 0.36, "resistivity_77K_microohm_cm": 3.5, "resistivity_of_8nm_wire_along_best_of_three_axes_300K_microohm_cm": 34, "current_weighted_mean_free_path_300K_nm": 9.8, "drude_lifetime_300K_fs": 17, "electronic_thermal_conductivity_by_wiedemann_franz_300K_W_per_m_K": 37, "plasma_energy_eV": 3.8, "plasma_energy_by_axis_eV": {"a": 3.9, "c": 3.7}, "root_mean_square_fermi_speed_1e6_m_per_s": 0.44, "states_of_both_spins_at_fermi_level_per_eV_per_atom": 0.45, "electron_phonon_coupling_lambda": 0.25, "transport_electron_phonon_coupling": 0.26, "phonon_energy_below_which_half_of_the_transport_coupling_lies_meV": 12, "phonon_energy_below_which_half_of_the_resistivity_at_77K_lies_meV": 12}, "structure": {"cell": {"a": 3.909, "c": 6.96}, "sites": [["Mg", "1a", 0, 0, 0], ["Pt", "1c", 0.5, 0.5, 0], ["Pt", "4i", 0, 0.5, 0.2921], ["P", "1d", 0.5, 0.5, 0.5]], "relaxed_in": "r²SCAN", "starting_structure": "a calculated one from the Materials Project"}, "ground_state": {"method": "r²SCAN", "program": "dft", "energy_above_hull_meV_per_atom": 0, "magnetic_order": "none"}, "notes_on_the_results": {"notes": ["The values aren't for the structure given, but for the one to which it relaxes again in PBEsol without spin–orbit coupling, where its volume is 1.3% smaller.", "In μΩ cm, the resistivity is 1207 times the transport coupling, λ_tr, over the square of the plasma energy in eV, times 0.96 for how fully 300 K excites the phonons, and times 0.98 for the rest: the current favours the states that scatter least, and the bands change within kT of the Fermi level. The rise with temperature and the value at 77 K are by Ziman's formula, which at 77 K lay 10 to 80% above the full Boltzmann equation in our tests.", "The wire is a square one along a, the best of three directions at right angles, whose walls scatter every electron diffusely. Wires in other directions may differ: in our two tests on cubic metals, they gave up to 7% more in NiAl, and about twice as much in ReO₃."]}, "run_times": {"this_property": ["PBEsol single point, 2 runs (7 atoms): 4 s (96 k-points) and 11 s (810 k-points) on 4 vCPUs (AMD EPYC).", "PBEsol relaxation (7 atoms, 384 k-points, 5 steps): 9 s on 4 vCPUs (AMD EPYC).", "PBEsol+SOC DFPT electron–phonon coupling with its ground state, Boltzmann resistivity and Eliashberg equations (7 atoms, 486 k-points, 18-point q-mesh, 9,216-point fine k- and q-mesh): 13 min on 60 vCPUs (AMD EPYC).", "Together these used 13 vCPU-hours."]}}